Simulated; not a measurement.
{"formula": "Ca2TiNi3As4", "space_group": "P-4m2", "property": "plasma frequency and Fermi velocity", "method": {"name": "r²SCAN", "program": "The DFT code and BoltzTraP2 26.3.1", "known_error": "In our tests on 28 metals, its plasma frequencies missed the measured ones by 13% in the median and were mostly too high, most of all in the magnets Fe and FeSn, at 1.7 and 2.6 times the measured."}, "notes": ["The sums over the Fermi surface are at 300 K, without spin–orbit coupling. The plasma frequency is Drude's, unscreened. All electrons are taken to have one mean free path λ, which isn't calculated. Correlations that make electrons heavier are left out.", "These are the figures of the magnetic order that is given, and can change much with that order."], "caution": "Some of these results are doubtful; see the notes after them.", "values": {"plasma_frequency_eV": 2.74, "rms_fermi_velocity_1e5_m_per_s": 3.57, "resistivity_times_mean_free_path_1e-16_ohm_m2": 28.5, "lowest_plasma_frequency_eV": 0.88, "highest_plasma_frequency_eV": 3.3, "resistivity_times_mean_free_path_along_best_axis_1e-16_ohm_m2": 20.2, "resistivity_times_mean_free_path_along_worst_axis_1e-16_ohm_m2": 150, "spin_polarisation_of_current_percent": 7}, "structure": {"cell": {"a": 4.129, "c": 10.014}, "sites": [["Ca", "2g", 0, 0.5, 0.2685], ["Ti", "1a", 0, 0, 0], ["Ni", "1b", 0.5, 0.5, 0], ["Ni", "2g", 0, 0.5, 0.6157], ["As", "1c", 0.5, 0.5, 0.5], ["As", "1d", 0, 0, 0.5], ["As", "2g", 0, 0.5, 0.856]], "relaxed_in": "r²SCAN", "starting_structure": "a calculated one from the Alexandria database"}, "ground_state": {"method": "r²SCAN", "program": "dft", "energy_above_hull_meV_per_atom": 62, "magnetic_order": "ferromagnetic", "kind_of_order_is_decided_in_this_method": false}, "notes_on_the_results": {"notes": ["The plasma frequency is 3.30 eV in the ab plane and 0.88 along c, with a root mean square of 2.74.", "The resistivity times λ is 20.2 × 10⁻¹⁶ Ω m² in the ab plane and 150 along c, with a harmonic mean of 28.5.", "The mean plasma frequency is 2.01 eV for the majority spin and 1.87 eV for the minority spin, which add in squares. In these sums the two spins have 0.28 and 0.11 states per eV and atom, with root-mean-square velocities of 3.09 and 4.58 × 10⁵ m/s. With one relaxation time, the current's spin polarisation is 7%, in favour of the majority spin.", "A check of the slopes at some points suggests that the interpolation makes the plasma frequency about 4% too low.", "The remaining notes are on the crystal's structure and ground state.", "The magnetic order is undecided, since the lowest states are too close to rank with confidence. DFT often gives a metal weak moments that the real one lacks, so this one's may not be real."]}, "run_times": {"this_property": ["r²SCAN single point with band energies, 40 runs (10 atoms, 576 k-points, spin-polarised): from 31 s (bands at 56 k-points) to 1.9 min (bands at 751 k-points) on 16 vCPUs (AMD EPYC), summing to 47 min.", "BoltzTraP2, band interpolation and Boltzmann transport, 5 runs (10 atoms, 12 bands): from 6 s (56 irreducible k-points) to 42 s (1,904 irreducible k-points) on 4 vCPUs (AMD EPYC), summing to 72 s.", "BoltzTraP2, band interpolation and Boltzmann transport, 2 runs (10 atoms, 12 bands): 2.4 min (5,244 irreducible k-points) and 19 min (14,256 irreducible k-points) on 32 vCPUs (AMD EPYC).", "Together these used 24 vCPU-hours."]}}